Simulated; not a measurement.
{"formula": "BaLa2WO7", "space_group": "P2_1/c", "property": "spin–orbit splittings at the band edges", "method": {"name": "r²SCAN with spin–orbit coupling", "program": "dft", "known_error": "In our tests on 11 semiconductors with no atom heavier than tellurium, r²SCAN's split-off energies were typically 5% under the measured ones (in Carrier and Wei, arXiv:cond-mat/0403409), while its gaps are usually too narrow, and its spin splittings have had only one test against measurement (Sakano et al., arXiv:1205.3005)."}, "notes": ["The bands, and so the gap, were made self-consistent with spin–orbit coupling, with no atom moved.", "The crystal has an inversion, which with time reversal keeps every level twofold, so no band's spins are split.", "Coordinates of k are in the reciprocal axes of the conventional cell.", "The remaining notes are on the crystal's structure and ground state.", "In a wide-gap oxide of Ti, V, Nb, Ta, Mo or W, the gap in r²SCAN is typically 0 to 15% below the measured edge of absorption, by our tests."], "values": {"r²SCAN_gap_without_the_coupling_eV": 3.43, "r²SCAN_gap_with_the_coupling_eV": 3.39, "valence_top_at": "near k = (0.25, 0, 0.27)", "conduction_bottom_at": "zone-boundary point k = (0.5, 0, 0)", "valence_spin_splitting_meV": 0, "valence_spin_splitting_coefficient_α_eV_Å": 0, "conduction_spin_splitting_meV": 0, "conduction_spin_splitting_coefficient_α_eV_Å": 0}, "structure": {"cell": {"a": 8.906, "b": 5.84, "c": 12.881, "beta": 105.07}, "sites": [["Ba", "4e", 0.0176, 0.0174, 0.3654], ["La", "4e", 0.3042, 0.5127, 0.4162], ["La", "4e", 0.4333, 0.0176, 0.6319], ["W", "4e", 0.2182, 0.0264, 0.1616], ["O", "4e", 0.0045, 0.0263, 0.1572], ["O", "4e", 0.1931, 0.2383, 0.0418], ["O", "4e", 0.2051, 0.7305, 0.5692], ["O", "4e", 0.2423, 0.189, 0.7479], ["O", "4e", 0.2648, 0.6457, 0.7927], ["O", "4e", 0.4425, 0.0471, 0.1784], ["O", "4e", 0.4949, 0.2381, 0.4901]], "relaxed_in": "r²SCAN", "starting_structure": "a calculated one from the Materials Project"}, "ground_state": {"method": "r²SCAN", "program": "dft", "energy_above_hull_meV_per_atom": 0, "magnetic_order": "none"}, "notes_on_the_results": {"notes": ["Without the coupling, neither edge is a threefold level that lies clear of the other bands, so no split-off energy is given.", "The remaining notes are on the crystal's structure and ground state.", "The crystal's relaxation began in space group Pc with 44 atoms in the primitive cell, and ended within 0.03 Å of the higher symmetry of space group P2_1/c."]}, "run_times": {"this_property": ["r²SCAN+SOC single point with band energies (44 atoms, 18 k-points, with a search for the band edges over many further k-points): 2.3 min on 16 vCPUs (AMD EPYC)."]}}